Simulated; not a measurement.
{"film": "amorphous In–Ga–Zn oxide (In:Ga:Zn = 1:1:4)", "defect": "one added H", "method": "Plane-wave PAW DFT in VASP 6.6.1, with the potentials In_d, Ga_d_GW, Zn, O and H, at 450 eV, in a periodic amorphous cell of about 72 metal atoms, made self-consistent at the one k-point (¼, ¼, ¼). Each run begins with a rough one in PBEsol, which in a charged cell gives a BRMIX warning, as it starts from neutral atoms. Every run is a single point at a structure that r²SCAN relaxed in our DFT code, in a cell that a learned potential had quenched. A defect's structure is a minimum from a search about one site. It needn't be the lowest there, nor its charge the stable one. The cell has one defect for about 100 O, and a uniform background cancels any charge. Its O are matched to the perfect film's by the least movement, which also names any vacant site, and a distance from the defect is from the nearest of that site and its H. r²SCAN and LAK are meta-GGAs, and HSE06 is a screened hybrid. A shift is a core electron's binding energy, as XPS sees it, less its element's mean in the perfect cell. An initial-state shift has no hole, and is that of the depth of r²SCAN's 1s level, for the metals too. A shift with the hole comes from the cost in total energy of taking an electron from one atom's O 1s, In 3d, Ga 2p or Zn 2p shell and out of the cell, while the valence electrons relax, without spin, and the atoms and the other core electrons are held. That cost less the 1s level's depth is set against its mean over eight O, or two atoms of that metal, drawn at random from the perfect cell, and the difference is added to the initial-state shift. A defect's cell is aligned with the perfect one on the levels of the half of the atoms that lie furthest from the defect. The atoms described are any hydroxyl's O, the nearest metal to any H on metal and, where electrons are trapped, the nearby metal or pair of metals whose spheres gain most s electrons in r²SCAN. Beside an H, those must also match the metals that hold the electrons in our DFT code. If that leaves no O or no metal, the most changed one is added, which is that within 4 Å whose 1s level the defect moves most, up or down. In, Ga and Zn count as bonded to O within 2.65, 2.35 and 2.5 Å, and to H within 2.45, 2.2 and 2.25, and H to O within 1.3.", "film's_making": "The film is modelled by 6 cubic, periodic and stoichiometric cells of 156 atoms, with no surface and no hydrogen of their own. A learned potential cooled each from a melt, at 10 K/ps from 1,900 to 700 K, at no pressure. 2 more of this film's cells were dropped for beginning to crystallise. r²SCAN relaxed the cells to zero pressure, though a cube keeps a shear stress of about 1 GPa, and aged them: it put a vacancy (neutral, and +2) or a proton at each O, or a hydride beside each metal atom, relaxed, undid that and relaxed again, and kept any form that was over 0.04 eV lower with no O–O or metal–metal bond. A wider search can still find lower ones. A sputtered or ALD film isn't made so, and its structure may differ.", "known_errors": "An initial-state shift can have the wrong sign beside a defect: in our first 450 or so defects, r²SCAN's hole added 0.4 to 1.0 eV at a hydroxyl, and took 0.3 to 1.0 eV from a metal with trapped electrons, 0.2 ± 0.1 from a hydride's metal and 0.1 ± 0.2 from an O beside a vacancy. Beside a charged defect that was alone, with no free carriers, the shifts would be roughly 0.2 eV higher for each positive charge and lower for each negative one, which can be 100% of them, and that isn't added. The few drawn atoms leave the zero of the shifts with a hole unsure by about 0.04 eV, or 8% of a shift of 0.5 eV. In five defects' cells, a cutoff of 600 eV or four k-points moved r²SCAN's shifts by at most 0.01 eV, or 2% of their mean size. Between gases, such shifts were within about 5% of those of PySCF with all electrons, though each metal had only two or three gases. No larger cell was tried, and no second code has repeated a film.", "lab_check": "Against hydroxyls' measured O 1s shifts in eight crystalline hydroxides and oxyhydroxides, r²SCAN's were 14% (0.16 eV) off on average, mostly too small, which passes our bar of 25%. LAK's and HSE06's were 12% off. In amorphous InGaZnO₄, ZnGa₂O₄ and ZnAl₂O₄, seven separations of O 1s from a metal's line, less the same in that metal's own oxide, were 92% (0.23 eV) off in r²SCAN, which misses that bar, though the sources themselves scatter by 0.1 to 0.3 eV. The shifts of metal–metal bonds in GaSe and InSe had the right sign and were 33% too small, but are too few for a test. No shift at a vacancy or a hydride was checked.", "series": "XPS shifts: added H atoms in amorphous In–Ga–Zn oxide (In:Ga:Zn = 1:1:4)", "cell": {"name": "cell 6, site 94", "atoms_with_no_defect": "In12 Ga12 Zn48 O84", "side_Å": 12.51, "film's_density_g/cm³": 5.7}, "charge": "+1", "hydrogen_is": "a hydroxyl", "atoms_within_4_Å_of_the_defect_or_described_below,_by_their_numbers_in_this_cell,_xyz_in_Å": "H 156: 0.00 0.00 0.00; O 94: 0.74 -0.02 -0.65; O 138: -1.04 -0.82 1.15; Zn 57: -0.36 -2.30 -0.03; O 154: -0.54 2.24 0.56; Ga 19: 0.41 0.94 -2.21; Zn 58: 1.06 1.69 1.57; Ga 17: 2.45 -0.78 -0.12; O 146: -1.42 1.02 -2.16; O 149: 2.62 1.18 0.56; O 96: -1.00 -2.05 -1.89; O 142: 1.61 -2.56 -0.29; Zn 36: -0.54 -0.26 3.01; Zn 50: -2.43 -0.72 -1.80; Ga 18: -2.25 2.11 1.09; Ga 22: -2.88 -0.92 1.31; O 104: 1.23 0.52 3.15; O 97: 1.11 -0.19 -3.47; O 120: 3.14 -1.36 1.55; O 119: 1.49 2.40 -2.51; Zn 37: 2.56 2.67 -0.86; O 123: -3.47 0.81 1.48; O 131: -3.71 -1.17 -0.32; Zn 65: 0.11 -1.89 -3.50", "about_this_form": ["The film doesn't go back once this defect is undone, so its changes include a lasting rearrangement."], "atoms": [{"line": "O 1s of atom 94", "is": "a hydroxyl's O", "neighbours_(and_how_many_O_each_metal_has)": "Ga at 1.87 Å (4 O), Ga at 1.94 Å (5 O); H at 0.990 Å", "from_the_defect_Å": 0.99, "in_the_perfect_film": "Ga at 1.84 Å (4 O), Ga at 1.88 Å (5 O), Zn at 2.02 Å (5 O), Zn at 2.25 Å (5 O)", "moved_from_there_Å": 0.12, "initial-state_shift_in_r²SCAN_eV": 0.9, "of_which_the_change_from_the_perfect_film_eV": 0.96, "shift_with_the_hole_eV": {"r²SCAN": 1.66, "LAK": 1.78, "HSE06": 1.7}}, {"line": "Ga 2p of atom 17", "is": "the most changed metal within 4 Å", "neighbours": "O at 1.89, 1.90, 1.94, 1.98 and 2.08 Å; nearest metal Zn at 3.20 Å", "from_the_defect_Å": 2.57, "in_the_perfect_film": "O at 1.87, 1.88, 1.91, 1.98 and 2.15 Å; nearest metal Zn at 2.86 Å", "moved_from_there_Å": 0.1, "initial-state_shift_in_r²SCAN_eV": 0.51, "of_which_the_change_from_the_perfect_film_eV": 0.25, "shift_with_the_hole_eV": {"r²SCAN": 0.49, "LAK": 0.56, "HSE06": 0.53}}], "other_atoms_within_4_Å": {"columns": "the atom (and its neighbours), its distance from the defect in Å, its initial-state shift in r²SCAN, and the change in that from the perfect film, in eV", "rows": ["O 138 (GaZn2, was GaZn3) 1.75 0.14 0.17", "Zn 57 (4 O, was 5 O) 2.33 0.11 0.20", "O 154 (GaZn2) 2.37 0.07 -0.05", "Ga 19 (4 O) 2.44 0.37 0.19", "Zn 58 (4 O, was 5 O) 2.54 0.27 0.16", "O 146 (Ga2Zn) 2.78 0.50 0.09", "O 149 (InGaZn2) 2.93 0.30 0.38", "O 96 (Zn4) 2.96 0.07 0.07", "O 142 (InGaZn2) 3.04 0.05 0.12", "Zn 36 (4 O) 3.07 -0.02 -0.08", "Zn 50 (4 O) 3.11 0.16 0.03", "Ga 18 (4 O) 3.27 0.16 -0.02", "Ga 22 (4 O) 3.29 -0.14 -0.01", "O 104 (InGaZn2) 3.42 0.26 -0.17", "O 97 (GaZn3) 3.65 0.27 0.05", "O 120 (Ga2Zn2, was Ga2Zn) 3.76 0.39 0.02", "O 119 (InGaZn2) 3.78 0.52 0.03", "Zn 37 (4 O) 3.79 0.57 0.14", "O 123 (InGa2) 3.86 -0.09 -0.08", "O 131 (GaZn3) 3.91 0.26 0.02", "Zn 65 (4 O) 3.98 -0.09 0.01"]}, "initial-state_shifts_in_r²SCAN_of_the_cell's_83_O_other_than_a_hydroxyl's": {"mean_change_from_the_perfect_film_of_the_12_within_4_Å_eV": 0.05, "greatest_eV": {"here": 0.66, "at_the_same_sites_in_the_perfect_film": 0.64}, "number_over_+0.8_eV": {"here": 0, "at_the_same_sites_in_the_perfect_film": 0}}, "rough_addition_to_the_shifts_beside_the_defect_if_it_were_alone,_with_no_background_or_free_carriers,_as_a_point_charge_in_the_film's_calculated_static_permittivity_eV": 0.22, "mean_seconds_for_one_hole_on_16_vCPUs,_with_the_last_two_starting_from_r²SCAN's_orbitals": {"the start in PBEsol": 236, "r²SCAN": 396, "LAK": 424, "HSE06": 2648}, "run_times": ["r²SCAN ground state, with core levels and field gradients, in VASP, 2 runs (156 to 157 atoms): 647 to 728 s each on 16 vCPUs (AMD EPYC, Intel Xeon).", "single points with a core hole in r²SCAN, then LAK, then HSE06, in VASP, 2 runs (157 atoms): 3,143 to 4,267 s each on 16 vCPUs (AMD EPYC).", "LAK ground state, with core levels and field gradients, in VASP (157 atoms): 781 s on 16 vCPUs (AMD EPYC).", "HSE06 ground state, with core levels and field gradients, in VASP (157 atoms): 2,045 s on 16 vCPUs (Intel Xeon)."]}